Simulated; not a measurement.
{"formula": "Cs2LiRuBr6", "space_group": "P-3m1", "property": "relaxed structure and formation energy", "method": {"name": "r²SCAN+rVV10", "program": "dft"}, "notes": ["A learned potential took the relaxation's first steps, and DFT finished it. No distortion of lower symmetry was looked for, except any that an order of spins or orbitals brings, so the crystal may be unstable against one.", "The hull is built from a list of measured and predicted phases of these elements, in the same method. Most of those were relaxed by a learned potential and then loosely by DFT, which in a few left the potential's cell as it was.", "In our tests the cohesive energies of 22 transition metals missed by 0.4 eV per atom on average, and a compound carries its elements' errors in proportion.", "The formation energy is relative to bcc Cs, bcc Li, hcp Ru and solid Br₂.", "Our list of phases has no other structure of this formula, so none was compared.", "Its gap is called direct or indirect in the zone of the magnetic cell, which is twice as large as the crystal's primitive cell and folds its bands.", "Without a U, the gap in r²SCAN+rVV10 of a compound with moments on an open d shell can be several times too narrow.", "The calculation leaves out spin–orbit coupling, which is strong on Ru, and can change or remove the moments, and with them the order and any gap.", "r²SCAN+rVV10 can choose the wrong magnetic order, or give one to a crystal that really has none."], "caution": "Some of these results are doubtful; see the notes after them.", "structure": {"cell": {"a": 7.448, "c": 6.297}, "sites": [["Cs", "2d", "1/3", "2/3", 0.25], ["Li", "1a", 0, 0, 0], ["Ru", "1b", 0, 0, 0.5], ["Br", "6i", 0.1602, 0.8398, 0.7317]], "relaxed_in": "r²SCAN+rVV10", "before_relaxation": {"source": "a calculated one, made by putting other elements into a structure from the Materials Project or the Crystallography Open Database and relaxing it with the learned potential PET-OMat", "space_group": "P-3m1", "cell": {"a": 7.658, "c": 6.499}, "sites": [["Cs", "2d", "1/3", "2/3", 0.2634], ["Li", "1a", 0, 0, 0], ["Ru", "1b", 0, 0, 0.5], ["Br", "6i", 0.1551, 0.8449, 0.729]]}}, "values": {"formation_energy_eV_per_atom": -1.387, "energy_above_hull_meV_per_atom": 0, "cohesive_energy_eV_per_atom": 3.26, "band_gap_eV": 0.58, "gap_is_direct": true, "least_direct_gap_eV": 0.58, "density_g_per_cm3": 4.68, "volume_Å3_per_atom": 30.25, "magnetic_order": "antiferromagnetic", "kind_of_order_is_decided_in_this_method": false, "net_moment_μB_per_formula_unit": 0.0, "dimensions_of_bonding": 3, "is_polar": false, "nearest_neighbours_Å": {"Ru–Br": 2.53, "Li–Br": 2.67, "Cs–Br": 3.73}, "neighbours": {"Cs": "12 Br (6 at 3.73, 3 at 3.77 and 3 at 3.95 Å) [CsBr₁₂ anticuboctahedron]", "Li": "6 Br at 2.67 Å [LiBr₆ octahedron, angles 84 to 96°]", "Ru": "6 Br at 2.53 Å [RuBr₆ octahedron]", "Br": "1 Ru at 2.53 Å, 1 Li at 2.67 Å and 4 Cs (2 at 3.73, 1 at 3.77 and 1 at 3.95 Å)"}, "shortest_distances_of_other_pairs_Å": {"Li–Ru": 3.15}, "lowest_mixture_of_other_formulas": [{"formula": "Cs2RuBr6", "space_group": "Fm-3m", "share_of_atoms": 0.675, "formation_energy_eV_per_atom": -1.218, "structure_is_from": "Alexandria"}, {"formula": "Cs3Li2Br5", "space_group": "Imm2", "share_of_atoms": 0.167, "formation_energy_eV_per_atom": -1.931, "structure_is_from": "the Materials Project"}, {"formula": "LiBr", "space_group": "Fm-3m", "share_of_atoms": 0.133, "formation_energy_eV_per_atom": -1.736, "structure_is_from": "the Materials Project"}, {"formula": "Ru", "share_of_atoms": 0.025}], "energy_above_that_mixture_meV_per_atom": -11}, "notes_on_the_results": {"notes": ["Through its 6 Br, Li shares faces with 2 Ru. Through its 6 Br, Ru shares faces with 2 Li. That count leaves out Cs.", "The magnetic order is undecided, since the lowest states are too close to rank with confidence.", "In its magnetic order, a distortion shifts atoms by up to 0.02 Å, which is averaged out in the structure that is given."], "on_the_method": {"known_error": "On compounds with a large volume per atom in our tests, it missed measured formation enthalpies by 0.06 eV per atom and volumes by 1.7% on average. Its competing phases and elements may have used any of our builds. Put on one zero, their energies agreed within 0.13 meV per atom in nine of ten, but about one magnetic run in fifty ended in another state."}}, "run_times": {"relaxation_and_ground_state": ["r²SCAN+rVV10 single point, 2 runs (10 atoms, spin-polarised): 18 s (80 k-points, light settings) and 34 s (36 k-points) on 4 vCPUs (Intel Xeon).", "r²SCAN+rVV10 single point, 4 runs (spin-polarised): from 8 s (10 atoms, 144 k-points, light settings) to 26 s (20 atoms, 75 k-points, light settings) on 16 vCPUs, summing to 67 s.", "r²SCAN+rVV10 relaxation (10 atoms, 150 k-points, spin-polarised, 5 steps): 38 s on 16 vCPUs (AMD EPYC).", "r²SCAN+rVV10 single point (10 atoms, 150 k-points, light settings): 6 s on 4 vCPUs (Intel Xeon).", "r²SCAN+rVV10 single point, 8 runs (spin-polarised): from 9 s (20 atoms, 72 k-points, light settings) to 20 s (20 atoms, 60 k-points) on 16 vCPUs, summing to 1.9 min.", "r²SCAN+rVV10 relaxation, 2 runs (spin-polarised): 17 s (20 atoms, 36 k-points, 5 steps) and 58 s (10 atoms, 72 k-points, 6 steps) on 16 vCPUs (AMD EPYC).", "r²SCAN+rVV10 single point with band energies, 2 runs (20 atoms, 60 k-points, spin-polarised): 39 s (bands at 10 k-points) and 47 s (bands at 84 k-points) on 16 vCPUs.", "Together these used 1.7 vCPU-hours."]}}